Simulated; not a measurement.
{"fragment": "CoI", "formula": "CoI", "face": "Co(0001)", "about": "Part of a network of reactions for the thermal atomic layer deposition of Co on itself. The slab was cut from the crystal at rev-vdW-DF2's lattice (a = 2.478, c = 4.003 Å), and is 6.0 Å thick, with its lowest 50% of atoms held. It's a magnet in rev-vdW-DF2, with up to 1.7 μB on an atom, and the learned potentials that proposed its structures take no spin. In rev-vdW-DF2's tests of this slab with Cl, CO and an adatom, a finer k-mesh than the energies' moved an energy of adsorption by up to 0.02 eV (1.2%), a wider cell (where the site was the same) by 0.01 eV (0.7%), and more held layers by 0.02 eV (0.9%), where the percentages are of those energies' mean size. r²SCAN+rVV10 makes the clean slab a stronger magnet than rev-vdW-DF2 does (1.80 μB an atom against 1.67), and can stand apart on it: counted from CH₄ and H₂, it puts a C atom 0.67 eV higher, against at most 0.13 on the pure metals without spin.", "method": "Plane-wave PAW DFT. rev-vdW-DF2 made the structures and vibrations, from starts that learned potentials proposed, and r²SCAN+rVV10, optB88-vdW and RPBE are single points on those structures. optB88-vdW is close kin to rev-vdW-DF2, so their agreement shows little, and RPBE has no dispersion, so it binds large fragments too weakly. A star marks what is adsorbed. Each fragment is alone in its cell on a clean face, where a film that grows is crowded and rough. Energies are electronic, with no zero-point energy unless they say so. The slab is Co64, with its lowest 32 atoms held, in a cell of 0.85 nm² by 22.5 Å, with a dipole correction. Its k-mesh is 2×2 shifted for structures and 3×3 shifted for energies, which are extrapolated from a Gaussian smearing of 0.2 eV. Each energy had a search for lower electronic states. rev-vdW-DF2's also tested for a magnet, and the other methods have spin only where it found one. Free molecules and solids were relaxed in rev-vdW-DF2 too, in cells and meshes of their own, and each method has one cutoff for them and the slab. Atoms count as bonded within 1.22 times the sum of their covalent radii plus 0.1 Å, and hollows of different stacking aren't told apart. Wavenumbers are with the slab held still, so by the reduced mass the stretch of a bond to one of its atoms is too low, by up to about half where that atom is much the lighter.", "search": "The learned potential PET-MAD relaxed 40 starts, which were made by docking it at random sites. It then tried 16 changes to the lowest. Another learned potential relaxed 48 more starts. DFT relaxed 5 of the proposed structures.", "known_errors": ["Against 9 binding energies of H, O and small molecules on Ru, Rh and Ir, derived from measurements, the mean absolute error was 0.33 eV (29% of the mean size) in rev-vdW-DF2, 0.49 (43%) in r²SCAN+rVV10, 0.33 (29%) in optB88-vdW and 0.29 (25%) in RPBE. In rev-vdW-DF2, all of them were too strong. RPBE's error is mostly that of NH₃ and two alkanes, which it binds too weakly or not at all. In rev-vdW-DF2, 7 differences between them of over 0.2 eV (0.61 on average) were 25% off, and 100% had the right sign. So rev-vdW-DF2 missed our pass mark (0.2 eV and 25%, with differences under 50% off and 85% right in sign). Trends between faces are barely tested. No measured case had a halogen, a precursor or a large ligand, or was on Mo or a compound.", "In all 26 whole reactions that were checked against tabulated enthalpies (of metal halides, carbonyls and RuO₄), all four methods put the way from the gaseous precursor to the film too far uphill, by a mean 1.6 to 1.9 eV a molecule (47% to 57% of the mean size). Their spread doesn't show this error, and how it's shared among the steps is unknown.", "A random 75 early fragments were searched again, about three times as hard and from another seed. In rev-vdW-DF2 that found a state over 0.1 eV lower (3% of a mean formation energy) in 6 of them, by at most 0.8 eV. The larger ones among them had had about 50 to 65 starts on PET-MAD, where later ones have 112."], "first_starts_that_became_something_else_on_PET-MAD": {"Co* + I*": 1}, "formation_energy_eV": {"reaction": "Co(solid) + HI(g) → CoI* + 0.5 H2(g)", "rev-vdW-DF2": -0.98, "r²SCAN+rVV10": -1.27, "optB88-vdW": -1.03, "RPBE": -0.47, "range": "0.80 eV, 85% of their mean size (0.29 eV without RPBE)", "signs": "agree"}, "in_rev-vdW-DF2": {"bonded": "Co to 3 Co; I to 3 Co", "bonds_to_the_slab_Å": {"Co1–Co(s)": [2.23, 2.26, 2.3], "I2–Co(s)": [2.7, 2.71, 2.83]}, "own_bonds_Å": {"Co1–I2": 2.71}, "bader_charge_e": -0.12, "bader_charges_e": {"Co1": 0.15, "I2": -0.27}, "work_function_eV": {"clean": 5.21, "with_it": 4.62}, "d_band_centre_of_the_bonded_atoms_when_clean_eV": -1.39, "moment_of_the_cell_μB": {"clean": 106.89, "with_it": 108.47}, "largest_move_of_a_slab_atom_Å": 0.08, "wavenumbers_cm-1": "41 50 86 120 143 225", "poses_and_their_eV_above_it_on_the_structures_mesh": [["Co to 3 Co; I to 3 Co", 0.0], ["Co to 3 Co; I to 3 Co", 0.03], ["Co to 3 Co; I to 3 Co", 0.13]], "structure_Å": "Co1 0.00 0.00 1.71; I2 -2.63 0.01 2.37; Co(s) -1.30 -0.84 0.01; Co(s) 1.26 -0.84 0.03; Co(s) -0.02 1.42 -0.01; Co(s) -2.52 1.38 0.05; Co(s) -3.77 -0.81 0.04"}, "run_times": ["a search for a fragment's poses with the learned potential PET-MAD (66 atoms): 136 s on 16 vCPUs (Intel Xeon).", "relaxations with a learned potential, and not DFT (66 atoms): 4 s on one shared H100.", "rev-vdW-DF2 relaxation of a slab, 6 runs (64 to 66 atoms): 82 to 458 s each on 16 vCPUs (AMD EPYC, Intel Xeon).", "rev-vdW-DF2 single point on a slab, with a search for lower electronic states, 3 runs (64 to 66 atoms): 138 to 294 s each on 16 vCPUs (AMD EPYC, Intel Xeon).", "r²SCAN+rVV10 single point on a slab, with a search for lower electronic states, 2 runs (64 to 66 atoms): 241 to 648 s each on 16 vCPUs (AMD EPYC).", "optB88-vdW single point on a slab, with a search for lower electronic states, 2 runs (64 to 66 atoms): 244 to 277 s each on 16 vCPUs (AMD EPYC, Intel Xeon).", "RPBE single point on a slab, with a search for lower electronic states, 2 runs (64 to 66 atoms): 124 to 183 s each on 16 vCPUs (AMD EPYC).", "rev-vdW-DF2 force constants of an adsorbate by finite differences in the DFT code (66 atoms): 310 s on 16 vCPUs (Intel Xeon)."]}